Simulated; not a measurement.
{"formula": "Ba2BiRuO6", "space_group": "P6_3/mmc", "property": "Mössbauer parameters", "of": {"nucleus": "99Ru"}, "method": {"name": "r²SCAN", "program": "dft", "known_error": "In our tests its isomer shifts missed 11 measured ones by 0.06 mm/s on average, of a range of 1.9."}, "notes": ["The parameters are for atoms at rest. Velocities are for the γ ray of 89.4 keV. The coupling is eQVzz, for the excited level's tabulated quadrupole moment Q of +231 mb (Stone, IAEA, INDC(NDS)-0833, 2021).", "The hyperfine field rests on the calculated magnetic order, leaves out its orbital and dipolar parts, which can be as large, and isn't given as a value. In our tests on two oxides, with parallel spins, it was 0.9 and 2.9 times the measured one.", "The isomer shift is against Ru metal, from the density at the nucleus by a straight line that is fitted to the measured shifts of 11 sites. Four of those are complex ions, which we calculated in salts of our own choice. We haven't compared this nucleus's calculated couplings with measured ones.", "Spin–orbit coupling is left out, which can move the gradients at and beside Bi. In our tests it moved some heavy elements' by next to nothing, and Bi's in Bi₂Se₃ by over half.", "The gradients are those of the magnetic state, whose order, uneven filling of the orbitals or slight distortion can give a site a gradient or an asymmetry that the structure's symmetry forbids.", "The gradient at Ru depends on how its open d shell is filled, which spin–orbit coupling, left out here, can change. In our tests on four salts of Fe with nearly degenerate d orbitals, the splittings were mostly 1.6 to 3 times too large.", "The remaining notes are on the crystal's structure and ground state.", "A real form can lie above another if it is made at high pressure or temperature. DFT can also misrank two forms, as r²SCAN puts rutile above anatase, and hcp Co above bcc.", "The magnetic orders were compared without spin–orbit coupling, which is strong on Ru, and can change which is lowest.", "r²SCAN can choose the wrong magnetic order, or give one to a crystal that really has none."], "caution": "The crystal's structure or ground state is in some doubt; see the notes after the results.", "structure": {"cell": {"a": 6.074, "c": 20.141}, "sites": [["Ba", "2a", 0, 0, 0], ["Ba", "2c", "1/3", "2/3", 0.25], ["Ba", "4f", "1/3", "2/3", 0.643], ["Bi", "4f", "1/3", "2/3", 0.0613], ["Ru", "4e", 0, 0, 0.1859], ["O", "6g", 0.5, 0, 0], ["O", "6h", 0.8468, 0.6936, 0.25], ["O", "12k", 0.1506, 0.3012, 0.1354]], "relaxed_in": "r²SCAN", "starting_structure": "a calculated one from the Materials Project"}, "values": {"sites": {"Ru": {"isomer_shift_mm_per_s": 0.06, "quadrupole_coupling_mm_per_s": 0.07, "Vzz_1e21_V_per_m2": 0.9, "asymmetry": 0.1, "Vzz_axis": "along c", "contact_hyperfine_field_T": null}}}, "ground_state": {"method": "r²SCAN", "program": "dft", "energy_above_hull_meV_per_atom": 26, "magnetic_order": "antiferromagnetic"}, "notes_on_the_results": {"notes": ["At Ru the calculation gives a contact hyperfine field of size 44.5 T.", "By Löwdin's projections, Ru's d orbitals hold 6.03 electrons, and dxy + dx²−y² − (dxz + dyz)/2 − dz² is 0.00, with z along the axis of Vzz. These counts move charge from anions to cations, so they compare only between sites with like neighbours, and to about 0.03 electron. A positive imbalance makes Vzz more positive, but uneven p orbitals, which aren't counted, often outweigh it.", "The remaining notes are on the crystal's structure and ground state.", "The crystal lies 26 meV per atom above another structure of this formula, one from our own calculations in space group R-3.", "The ground state's band edges weren't searched for again with spin–orbit coupling, so its gap with that may be too wide.", "Without a U, the gap in r²SCAN of a compound with moments on an open d shell can be several times too narrow."]}, "run_times": {"this_property": ["r²SCAN single point with electric field gradients (80 atoms, 36 k-points, spin-polarised): 3.8 min on 16 vCPUs (Intel Xeon).", "r²SCAN single point (80 atoms, 36 k-points, spin-polarised): 6.9 min on 16 vCPUs (Intel Xeon).", "Together these used 2.8 vCPU-hours."]}}